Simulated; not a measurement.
{"formula": "CsAm(SO4)2", "space_group": "P-3", "property": "magnetic ground state among collinear orders", "method": {"name": "r²SCAN", "program": "dft", "known_error": "On compounds of Ce, Yb and the actinides in our tests, it told rightly whether a magnet has a net moment or is an antiferromagnet in 29 of 41, and gave moments to 30 of 43 that have no magnetic order."}, "notes": ["The moments are spins alone, and a site's is that within a sphere whose radius is about 0.4 of its atom's shortest bond.", "The values with spin–orbit coupling rest on a further run, with no atom moved and the spins started along c. All the others leave it out.", "Nearly all the compounds of Am from which the hull is built are copies of like elements' compounds, so a missing competing phase is likelier than usual.", "A partly filled 5f shell has several states in r²SCAN, and a calculation can end in one that is up to 0.1 eV per atom above the lowest, with another gap and another ranking of the magnetic orders. In our tests against measurement, r²SCAN bound trivalent americium too weakly, by about 0.8 eV for each Am atom, and tetravalent by 0.4. So it can make americium divalent where it really isn't.", "The moments on americium are the spins alone, without the orbital moment. In trivalent americium, the usual kind, the orbital moment cancels the spin, so americium may really have no moment.", "The fillings of the 5f orbitals in these states weren't compared, so some of the difference between them may not be a coupling of the spins.", "r²SCAN puts the filled 5f levels of americium too high and the empty ones too low, so the real gap may be much wider than r²SCAN's, as it was by 1.5 to 2 eV in our tests of three dioxides.", "With spin–orbit coupling a gap in r²SCAN is usually too narrow, so it needn't be nearer the real one than the gap without."], "caution": "Some of these results are doubtful; see the notes after them.", "values": {"magnetic_order": "antiferromagnetic", "kind_of_order_is_decided_in_this_method": true, "net_moment_μB_per_formula_unit": 0.0, "site_moments_μB": {"Am": [5.46, -5.46]}, "with_spin_orbit": {"sizes_of_spin_moments_μB": {"Am": 5.27}}, "without_it_on_the_same_k_points": {"sizes_of_spin_moments_μB": {"Am": 5.46}}, "list_of_orders": [{"order": "the ground state's order (spins opposed in 2/3 of the Am–Am pairs at 5.39 Å and all at 8.80 Å)", "energy_meV_per_magnetic_atom": -202}, {"order": "spins opposed in 2/3 of the Am–Am pairs at 5.39 Å and none at 8.80 Å", "energy_meV_per_magnetic_atom": -202}, {"order": "parallel spins", "energy_meV_per_magnetic_atom": 0}, {"order": "spins opposed in none of the Am–Am pairs at 5.39 Å and all at 8.80 Å", "energy_meV_per_magnetic_atom": 0.0}]}, "structure": {"cell": {"a": 5.389, "c": 8.798}, "sites": [["Cs", "1a", 0, 0, 0], ["Am", "1b", 0, 0, 0.5], ["S", "2d", "1/3", "2/3", 0.2795], ["O", "2d", "1/3", "2/3", 0.1147], ["O", "6g", 0.1032, 0.3866, 0.3394]], "relaxed_in": "r²SCAN", "starting_structure": "a guess, made by putting other elements into another crystal's structure, with its cell estimated from like compounds, by learned potentials and a fit to DFT's volumes"}, "ground_state": {"method": "r²SCAN", "program": "dft", "energy_above_hull_meV_per_atom": 0}, "notes_on_the_results": {"notes": ["By their coarse meshes of k-points, the list's energies can be several meV off.", "Spins are opposed in 2/3 of the Am–Am pairs at 5.39 Å. The spins form alternating (011) layers, 4.1 Å apart.", "This is the lowest state found from four collinear starts. The list's distances and energies, per Am, are from rougher runs with fewer k-points, on the structure to which parallel spins first relaxed. With the full k-points, and relaxed only where that promised a gain, this state lies 172 meV per Am below parallel spins. Relaxing this order promised next to no gain, so its structure is the one to which the parallel start relaxed. In the list, the states at 0 and 0.0 are metals."]}}